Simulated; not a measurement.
{"material": "amorphous SiO₂/largely crystalline HfO₂ with an oxide layer of 75% Rb and 25% Ta", "family": "dipole layers between amorphous silica and largely crystalline hafnia", "design": {"dopant": "Ta", "codopant": "Rb", "share": 75}, "added_cations_1e14_per_cm2": {"Rb": 5.44, "Ta": 1.81}, "method": "Learned potentials made this structure. NEP89 quenched the two films, and PET-MAD relaxed them, and then, with every mass set to 25 u, melted the middle of the stack at 5000 K, held it at 3200 K for 4.5 ps, cooled it to 1400 K in 9 ps and then to 100 K, and relaxed it. r²SCAN at 500 eV (PAW, Γ point, dipole correction) then relaxed it for up to 12 steps, towards 0.12 eV/Å. Atoms tagged 0 stayed where the potentials put them, and those tagged 2 moved as one body. The undoped stacks' and crystalline oxides' values were calculated beforehand in the DFT code, with the same PAW files. A threshold shift is the vacuum step of a blank, which is the same stack with a layer of HfO₂, less this stack's.", "check_against_measurements": "This method missed its check: for six elements, differences between mean shifts were 0.32 V off, where 0.25 was allowed and predicting no change gives 0.44. That supports a large change's direction, and not its size. The other quantities are unchecked. No measured shift was compared for Rb.", "limits": "There is no silicon channel, gate metal or fixed charge, and the layer was put at the interface by hand. The potentials have no explicit long-range electrostatics. PET-MAD's energies favour large dipoles more than r²SCAN's do, so it probably exaggerates differences between layers. The slab's free faces can set its gap. The melt's height is fixed by an assumed volume for each oxide, which the added thickness mostly repeats.", "note": "This is one small glass. Its step scatters from glass to glass by 0.6 to 1.2 V, depending on the layer, so only the mean of many is a prediction. A state's shares are as the DFT code divides it among the atoms, and another division would give other shares.", "zero_of_the_shifts": "The blank only adds HfO₂ to HfO₂, which should shift nothing, yet its vacuum step lies 0.26 ± 0.05 V from that of the stack with no layer, for an unknown cause. So the zero of these shifts is unsure by about that much, and those from the blank were mostly more negative than the measured ones.", "threshold_shift_of_all_cells_V": {"mean": -1.514, "standard_error": 0.102, "cells": 122, "mean_from_the_stack_with_no_layer": -1.242}, "r2SCAN": {"vacuum_step_hafnia_less_silica_eV": -0.134, "slab_gap_eV": 3.317, "highest_filled_state_shares": {"Si": 0.07, "O": 0.93, "Hf": 0.0, "Rb": 0.0, "Ta": 0.0}, "lowest_empty_state_shares": {"Si": 0.04, "O": 0.36, "Hf": 0.0, "Rb": 0.02, "Ta": 0.58}, "threshold_shift_V": -1.887, "largest_force_left_eV_per_angstrom": 0.853, "dopants": {"Rb": {"effective_coordination_number": 6.16, "oxygen_bond_angstrom": 2.874, "share_of_its_oxygens_on_Si": 0.62, "share_of_its_oxygens_on_Hf": 0.38}, "Ta": {"effective_coordination_number": 5.18, "oxygen_bond_angstrom": 1.956, "share_of_its_oxygens_on_Si": 0.45, "share_of_its_oxygens_on_Hf": 0.45}}, "Si_O_Si_bridges": 44, "oxygens_on_one_Si": 8, "O_O_bonds": 0}, "structure_from_the_learned_potentials": {"cell_angstrom": [10.5, 10.5, 29.0], "elements": "Si O O Si O O Si O O O O O O O O O O O Si Si O Si O O O O Si Si O O Si O O Si Si O Si O Si Si O O O O Si Si O O O O O O O Si Si O O O Si Si Si O O Si O O O Si O O O Si O Hf Hf O Hf O O O Hf O O Hf O O O O O O Hf Hf Hf O O O O Hf O Hf Hf O O Hf Hf O O Hf O Hf Hf O Hf O Hf O Hf O O O O O Hf O O Hf O O O Hf O O O O O O O O O O O Hf O Hf Rb O Rb Ta Rb Rb O Rb O O O O Ta O Rb O", "tags": "1101100101110010011011110110010001000101000001111001001000110110100010101112221221122122211212112222111212211222211211112211221211212112212211121111111111111111", "positions_angstrom": [[4.451, 10.291, 11.25], [3.444, 6.58, 9.642], [6.627, 9.704, 5.169], [8.688, 8.811, 11.515], [9.534, 5.741, 11.373], [6.718, 4.893, 7.363], [4.509, 2.993, 8.076], [5.858, 2.965, 8.984], [7.6, 8.615, 7.461], [8.384, 10.175, 12.44], [9.226, 6.694, 8.51], [3.662, 9.132, 12.019], [5.556, 5.339, 5.026], [1.045, 4.351, 5.686], [4.448, 9.892, 9.655], [8.348, 3.036, 8.026], [1.243, 9.675, 5.3], [7.511, 4.619, 10.007], [2.288, 6.2, 10.787], [0.204, 8.68, 6.076], [1.521, 9.049, 13.659], [6.886, 9.56, 12.876], [3.813, 1.275, 11.336], [1.707, 7.654, 11.252], [4.457, 6.346, 7.145], [7.149, 8.225, 11.895], [8.886, 4.031, 13.854], [7.862, 9.688, 6.246], [9.864, 2.401, 5.989], [1.337, 5.114, 9.985], [4.021, 10.445, 8.185], [7.293, 3.114, 5.578], [2.915, 6.08, 5.052], [0.876, 3.599, 9.578], [3.371, 5.82, 8.208], [4.822, 3.277, 6.496], [7.117, 3.914, 8.606], [9.005, 8.967, 9.94], [1.555, 5.878, 5.942], [8.834, 4.363, 10.955], [3.652, 4.265, 8.625], [3.831, 10.454, 5.065], [1.917, 5.953, 7.523], [3.85, 1.557, 8.275], [6.113, 4.17, 6.024], [2.203, 1.525, 11.52], [8.282, 3.658, 12.318], [2.887, 5.265, 11.996], [5.844, 10.496, 12.044], [1.891, 1.73, 5.918], [5.171, 9.845, 7.204], [1.772, 2.468, 10.3], [8.015, 0.734, 6.734], [0.844, 2.901, 6.423], [9.858, 6.425, 12.816], [9.223, 9.119, 5.568], [2.683, 10.059, 7.35], [0.941, 3.118, 8.036], [2.009, 9.033, 12.187], [9.254, 8.23, 8.406], [2.395, 0.167, 5.863], [8.808, 5.718, 13.858], [4.914, 7.705, 16.536], [8.362, 2.306, 6.555], [1.532, 0.03, 11.491], [4.749, 7.971, 5.146], [0.517, 7.113, 5.685], [4.431, 6.442, 5.531], [9.692, 7.989, 12.476], [0.293, 8.938, 7.683], [9.882, 3.429, 10.184], [5.069, 9.499, 5.605], [7.938, 2.278, 18.316], [6.529, 2.134, 19.821], [9.08, 0.505, 18.417], [3.735, 9.113, 22.155], [4.852, 7.365, 22.444], [6.217, 0.362, 23.916], [2.418, 7.395, 19.976], [3.733, 5.618, 22.156], [4.85, 0.364, 22.441], [7.952, 5.45, 18.294], [7.664, 3.864, 20.218], [7.516, 9.107, 23.545], [3.735, 2.116, 22.153], [10.385, 7.349, 20.236], [8.985, 5.611, 22.156], [6.261, 2.108, 21.958], [8.66, 0.358, 23.966], [4.839, 0.006, 16.592], [9.094, 7.245, 18.425], [2.267, 9.112, 23.548], [1.305, 5.686, 19.787], [3.411, 3.866, 23.968], [10.472, 3.629, 13.845], [10.421, 2.122, 18.255], [8.66, 3.856, 23.965], [4.85, 3.866, 22.441], [8.665, 7.36, 23.972], [7.512, 2.107, 23.542], [3.957, 0.381, 18.475], [7.716, 7.437, 19.902], [2.75, 2.117, 18.244], [2.264, 2.114, 23.544], [4.015, 7.345, 18.502], [0.968, 3.864, 23.918], [8.987, 9.107, 22.155], [1.246, 9.106, 19.736], [2.764, 5.624, 18.226], [10.104, 7.359, 22.447], [10.1, 3.859, 22.442], [1.016, 9.103, 21.964], [7.515, 5.608, 23.545], [10.177, 9.119, 18.266], [6.597, 9.11, 20.008], [3.416, 7.366, 23.974], [1.295, 2.039, 19.788], [7.7, 7.892, 17.091], [5.12, 3.863, 20.332], [5.14, 0.397, 20.258], [6.263, 9.106, 21.96], [6.223, 7.36, 23.918], [3.839, 3.869, 18.73], [10.433, 5.616, 18.252], [6.218, 3.862, 23.916], [2.264, 5.614, 23.547], [10.377, 0.377, 20.238], [1.011, 2.108, 21.96], [10.38, 3.861, 20.308], [9.139, 3.858, 18.752], [6.262, 5.609, 21.959], [2.372, 3.868, 20.089], [1.013, 5.608, 21.962], [5.226, 5.489, 18.342], [2.398, 0.315, 19.969], [3.411, 0.365, 23.966], [8.984, 2.107, 22.152], [2.796, 4.453, 14.816], [0.973, 7.359, 23.923], [0.969, 0.364, 23.917], [7.711, 0.277, 19.897], [6.55, 5.583, 19.832], [5.15, 7.322, 20.277], [10.101, 0.358, 22.442], [5.312, 3.608, 11.83], [0.818, 6.066, 13.383], [2.148, 7.408, 15.587], [1.768, 4.328, 13.402], [10.314, 0.654, 14.326], [5.849, 2.164, 15.598], [2.804, 9.089, 18.189], [6.624, 5.684, 15.807], [6.581, 9.364, 14.441], [8.031, 3.39, 14.982], [7.68, 10.414, 17.058], [5.204, 2.25, 18.333], [6.215, 9.157, 16.47], [5.46, 9.096, 18.45], [6.23, 7.347, 9.34], [2.107, 2.45, 12.845]]}, "structure_after_r2SCAN": {"cell_angstrom": [10.5, 10.5, 29.0], "elements": "Si O O Si O O Si O O O O O O O O O O O Si Si O Si O O O O Si Si O O Si O O Si Si O Si O Si Si O O O O Si Si O O O O O O O Si Si O O O Si Si Si O O Si O O O Si O O O Si O Hf Hf O Hf O O O Hf O O Hf O O O O O O Hf Hf Hf O O O O Hf O Hf Hf O O Hf Hf O O Hf O Hf Hf O Hf O Hf O Hf O O O O O Hf O O Hf O O O Hf O O O O O O O O O O O Hf O Hf Rb O Rb Ta Rb Rb O Rb O O O O Ta O Rb O", "tags": "1101100101110010011011110110010001000101000001111001001000110110100010101112221221122122211212112222111212211222211211112211221211212112212211121111111111111111", "positions_angstrom": [[4.46, 10.355, 11.139], [3.499, 6.529, 9.651], [6.627, 9.704, 5.169], [8.778, 8.907, 11.388], [9.359, 5.895, 11.228], [6.718, 4.893, 7.363], [4.509, 2.993, 8.076], [5.864, 2.954, 8.96], [7.6, 8.615, 7.461], [8.433, 10.328, 12.176], [9.234, 6.695, 8.452], [3.815, 9.235, 12.069], [5.556, 5.339, 5.026], [1.045, 4.351, 5.686], [4.298, 9.816, 9.618], [8.348, 3.036, 8.026], [1.243, 9.675, 5.3], [7.453, 4.548, 10.061], [2.39, 6.149, 10.852], [0.204, 8.68, 6.076], [1.636, 9.058, 13.634], [6.902, 9.788, 12.515], [3.787, 1.324, 11.287], [1.934, 7.663, 11.246], [4.457, 6.346, 7.145], [7.24, 8.324, 11.771], [9.023, 4.351, 14.017], [7.862, 9.688, 6.246], [9.864, 2.401, 5.989], [1.389, 5.084, 10.054], [4.021, 10.445, 8.185], [7.293, 3.114, 5.578], [2.915, 6.08, 5.052], [0.852, 3.606, 9.587], [3.371, 5.82, 8.208], [4.822, 3.277, 6.496], [7.117, 3.914, 8.606], [9.089, 9.039, 9.82], [1.555, 5.878, 5.942], [8.797, 4.429, 11.005], [3.652, 4.265, 8.625], [3.831, 10.454, 5.065], [1.917, 5.953, 7.523], [3.85, 1.557, 8.275], [6.113, 4.17, 6.024], [2.171, 1.499, 11.494], [8.387, 3.859, 12.501], [3.062, 5.167, 12.003], [5.974, 10.659, 11.506], [1.891, 1.73, 5.918], [5.171, 9.845, 7.204], [1.669, 2.407, 10.282], [8.015, 0.734, 6.734], [0.844, 2.901, 6.423], [9.945, 6.537, 12.576], [9.223, 9.119, 5.568], [2.683, 10.059, 7.35], [0.941, 3.118, 8.036], [2.165, 9.033, 12.19], [9.276, 8.23, 8.366], [2.395, 0.167, 5.863], [9.025, 6.006, 13.818], [4.122, 7.846, 15.59], [8.362, 2.306, 6.555], [1.609, -0.021, 11.45], [4.749, 7.971, 5.146], [0.517, 7.113, 5.685], [4.431, 6.442, 5.531], [9.846, 8.115, 12.307], [0.293, 8.938, 7.683], [9.854, 3.503, 10.231], [5.069, 9.499, 5.605], [7.234, 2.367, 17.33], [5.822, 2.409, 18.853], [8.382, 0.678, 17.742], [3.023, 9.333, 21.135], [4.141, 7.585, 21.424], [5.506, 0.582, 22.896], [1.67, 7.596, 19.012], [3.022, 5.838, 21.135], [4.138, 0.584, 21.421], [7.192, 5.727, 17.3], [6.956, 4.098, 19.096], [6.804, 9.327, 22.524], [3.023, 2.336, 21.133], [9.639, 7.548, 19.214], [8.274, 5.831, 21.135], [5.55, 2.328, 20.937], [7.948, 0.578, 22.946], [4.149, 0.232, 15.641], [8.313, 7.472, 17.403], [1.556, 9.332, 22.528], [0.524, 5.858, 18.778], [2.699, 4.085, 22.947], [10.568, 3.813, 14.048], [9.737, 2.2, 17.269], [7.948, 4.076, 22.945], [4.138, 4.086, 21.421], [7.953, 7.58, 22.952], [6.801, 2.327, 22.522], [3.257, 0.587, 17.503], [6.938, 7.761, 18.84], [2.014, 2.279, 17.182], [1.553, 2.334, 22.523], [3.235, 7.525, 17.611], [0.257, 4.084, 22.897], [8.275, 9.327, 21.135], [0.541, 9.312, 18.761], [1.975, 5.835, 17.252], [9.392, 7.579, 21.427], [9.388, 4.079, 21.422], [0.304, 9.322, 20.944], [6.803, 5.828, 22.524], [9.478, 9.348, 17.271], [5.899, 9.506, 18.97], [2.705, 7.586, 22.954], [0.607, 2.279, 18.777], [6.966, 7.961, 15.935], [4.4, 4.098, 19.287], [4.452, 0.625, 19.225], [5.552, 9.326, 20.94], [5.511, 7.58, 22.898], [3.117, 4.078, 17.621], [9.695, 5.897, 17.182], [5.507, 4.082, 22.896], [1.553, 5.834, 22.527], [9.704, 0.557, 19.292], [0.3, 2.328, 20.939], [9.654, 4.092, 19.172], [8.403, 4.075, 17.525], [5.551, 5.829, 20.939], [1.68, 4.056, 19.028], [0.301, 5.828, 20.942], [4.468, 5.728, 17.339], [1.698, 0.541, 18.99], [2.699, 0.585, 22.946], [8.272, 2.327, 21.132], [2.928, 4.359, 14.812], [0.262, 7.579, 22.902], [0.257, 0.584, 22.897], [7.066, 0.634, 19.314], [5.808, 5.825, 18.832], [4.413, 7.483, 19.31], [9.389, 0.578, 21.422], [5.392, 3.514, 11.739], [0.903, 6.0, 12.948], [0.602, 7.55, 15.41], [1.843, 4.306, 13.411], [11.152, 0.81, 14.795], [5.968, 2.127, 15.161], [1.986, 9.322, 17.187], [5.736, 5.766, 14.914], [6.291, 9.831, 13.949], [8.159, 3.902, 15.236], [6.667, 10.244, 16.976], [4.49, 2.468, 17.331], [5.42, 9.206, 15.706], [4.513, 9.198, 17.567], [6.262, 7.341, 9.328], [2.04, 2.451, 12.811]]}, "run_times": ["melt and quench of 2 cells with the learned potential PET-MAD, 64 runs (160 atoms): 2,483 to 6,581 s each on 4 vCPUs (AMD EPYC, Intel Xeon).", "r²SCAN relaxation, 122 runs (160 atoms): 119 to 1,539 s each on 16 vCPUs (AMD EPYC, Intel Xeon).", "HSE06 single point, 3 runs (160 atoms): 380 to 467 s each on 16 vCPUs (AMD EPYC)."]}